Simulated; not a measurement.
{"formula": "K4ThPu3S8", "space_group": "R-3m", "property": "band gap", "method": {"name": "HSE06, without phonons or spin–orbit coupling", "program": "The DFT code, with its own PAW data", "known_error": "We have no test on such magnets, and in our tests on four magnetic dioxides of actinides HSE06 missed the measured gap by 0.3 eV on average."}, "notes": ["HSE06 with spin–orbit coupling isn't set up here for magnets.", "Spin–orbit coupling, which is left out, splits a partly filled f shell, and may change this gap markedly.", "The remaining notes are on the crystal's structure and ground state.", "A partly filled 5f shell has several states in r²SCAN, and a calculation can end in one that is up to 0.1 eV per atom above the lowest, with another gap and another ranking of the magnetic orders. In our tests, r²SCAN's volumes for metals with moments on plutonium ran from 6% too small to 10% too large.", "The ground state's moments on plutonium are the spins alone, without the orbital moments that spin–orbit coupling brings. The real moments on plutonium, and their order, may be quite different, and in many such metals they vanish.", "r²SCAN+rVV10 can give a metal moments that are too large, or that the real one lacks, and can choose the wrong order."], "caution": "The crystal's structure or ground state is in some doubt; see the notes after the results.", "structure": {"cell": {"a": 8.327, "c": 21.714}, "sites": [["K", "3a", 0, 0, 0], ["K", "9e", 0.5, 0, 0], ["Th", "3b", 0, 0, 0.5], ["Pu", "9d", 0.5, 0, 0.5], ["S", "6c", 0, 0, 0.2357], ["S", "18h", 0.1639, 0.8361, 0.5694]], "relaxed_in": "r²SCAN+rVV10", "starting_structure": "a calculated one from the Alexandria database"}, "values": {"band_gap_eV": 0.13, "gap_type": null, "least_direct_gap_eV": null, "band_gap_with_spin_orbit_eV": null}, "ground_state": {"method": "r²SCAN+rVV10", "program": "dft", "energy_above_hull_meV_per_atom": 9, "band_gap_eV": 0.0, "band_gap_with_spin_orbit_eV": 0.0, "magnetic_order": "ferromagnetic", "kind_of_order_is_decided_in_this_method": false}, "notes_on_the_results": {"notes": ["By itself the majority spin has a gap of 0.13 eV, and the minority spin one of 3.70.", "The band edges were sought over the whole zone, but the least direct gap wasn't.", "HSE06's state is the lowest that the DFT code found in a search among other orbitals, spin states and valences, in the ground state's cell and magnetic order.", "It lies 2.5 meV per atom below the state that HSE06 reaches without a search, which has no gap.", "Atoms of Pu whose moments are alike in size in r²SCAN+rVV10, at about 4.94 μB, have from 4.93 to 5.35 μB in it.", "Its electrons have less symmetry than the structure, which wasn't relaxed in that state.", "A distortion would probably widen the gap.", "The search can miss a lower state, and doesn't try orders of the charges or orbitals that need a larger cell.", "The gap is from a k-mesh of 50 points, and is 4% narrower on one of 147.", "The remaining notes are on the crystal's structure and ground state.", "The magnetic order is undecided, since the lowest states are too close to rank with confidence.", "The ground state's Fermi level lies less than 0.1 eV above a gap of about 0.4 eV, with 1 electron between them for every 16 atoms. DFT can miss strong correlation in the 5f bands of plutonium, so the real states at the Fermi level may be quite different."]}, "run_times": {"this_property": ["HSE06 single point (16 atoms, 50 k-points, spin-polarised): 2.7 min on 16 vCPUs (Intel Xeon).", "HSE06 search for a lower state of the electrons (16 atoms, 50 k-points, spin-polarised): 37 min on 16 vCPUs (Intel Xeon).", "HSE06 single point with a search for the band edges (16 atoms, 50 k-points, spin-polarised): 2.1 min on 16 vCPUs (Intel Xeon).", "HSE06 single point with a search for the band edges, on a denser k-mesh (16 atoms, 147 k-points, spin-polarised): 5.9 min on 16 vCPUs (Intel Xeon).", "Together these used 13 vCPU-hours."]}}